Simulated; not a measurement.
{"formula": "La2CoRuGe2", "space_group": "P-4m2", "property": "magnetic ordering temperature, exchange couplings and magnons", "method": {"name": "r²SCAN linear response, with a classical Monte Carlo", "program": "The DFT code and UppASD 6.0.2"}, "notes": ["The spins are turned slightly, with all the electrons free to relax, and the energy is mapped on E = −Σ J e·e over pairs of unit vectors, so a positive J favours parallel spins.", "The response is on a k-mesh of 432 points, with 132 empty bands and a smearing of 0.1 eV.", "The Curie–Weiss temperature is much rougher than an ordering temperature, and can have the wrong sign where couplings compete.", "A coupling's neighbours are the number of such pairs that an atom of its first site has, on average.", "The remaining notes are on the crystal's structure and ground state.", "r²SCAN puts the magnetic metals Cr, Fe and Co too low in energy beside many of their compounds, so one that has been made can seem unstable, most of all where that element is among its competing phases."], "caution": "Some of these results are doubtful; see the notes after them.", "structure": {"cell": {"a": 4.212, "c": 7.21}, "sites": [["La", "2g", 0, 0.5, 0.3079], ["Co", "1a", 0, 0, 0], ["Ru", "1b", 0.5, 0.5, 0], ["Ge", "2g", 0, 0.5, 0.8204]], "relaxed_in": "r²SCAN", "starting_structure": "a calculated one from the Open Quantum Materials Database"}, "values": {"neel_temperature_K": 13, "mean_field_temperature_K": 22, "curie_weiss_temperature_K": -32, "model_keeps_the_order": true, "magnon_bandwidth_meV": 44, "fastest_magnon_speed_km_per_s": null, "slowest_magnon_speed_km_per_s": null, "mean_spins_within_spheres_μB": {"Co": 0.28}, "chief_couplings": [{"pair": "Co–Co", "distance_Å": 4.21, "neighbours": 2, "spins": "opposed", "J_meV": -0.34}, {"pair": "Co–Co", "distance_Å": 4.21, "neighbours": 2, "spins": "parallel", "J_meV": -0.1}, {"pair": "Co–Co", "distance_Å": 5.96, "neighbours": 4, "spins": "opposed", "J_meV": -1.54}, {"pair": "Co–Co", "distance_Å": 7.21, "neighbours": 2, "spins": "opposed", "J_meV": -0.14}, {"pair": "Co–Co", "distance_Å": 8.42, "neighbours": 4, "spins": "parallel", "J_meV": -0.24}]}, "ground_state": {"method": "r²SCAN", "program": "dft", "energy_above_hull_meV_per_atom": 66, "magnetic_order": "antiferromagnetic", "kind_of_order_is_decided_in_this_method": false}, "notes_on_the_results": {"notes": ["In this calculation it is a metal.", "All of one atom's couplings add up to: Co +6.10 meV. In such a sum each counts as positive where it favours this order. The model fades them out between 7 and 14 Å, and each sum is of the faded ones, though the chief couplings are given whole. Pairs that the crystal's symmetry relates have different couplings in this order, which no Heisenberg model on a rigid lattice would give. The couplings are therefore averaged for all but the magnons, and then add up to: Co +5.62 meV. In the model, parallel spins lie 6.9 meV per spin above this order, with the structure held.", "In the model this order is stable against every small turn, so no spiral, canting or other order lies lower.", "Moments this small change their size as they turn, which the model leaves out, so the temperatures may be wrong by a factor of two or more.", "The magnons are from linear spin-wave theory without anisotropy. The higher magnons would be broadened by the electrons' spin flips. The model holds these small moments at a fixed size, so its magnons may be far off.", "With all its spins parallel, the crystal lies 0.49 meV per spin above this order in r²SCAN, which is far less than in the model. The long magnons' speed rests on that energy, so the model's, 14 to 27 km/s, isn't given as a value.", "The remaining notes are on the crystal's structure and ground state.", "The magnetic order is undecided, since the lowest states are too close to rank with confidence. Only some starts reach its moments, and DFT often gives such a metal moments that the real one lacks, so this one's may not be real."]}, "run_times": {"this_property": ["r²SCAN single point (12 atoms, 64 k-points, spin-polarised, light settings): 44 s on 4 vCPUs (AMD EPYC).", "r²SCAN single point with exchange couplings (12 atoms, 432 k-points, spin-polarised): 31 min on 16 vCPUs (AMD EPYC).", "UppASD, classical Heisenberg Monte Carlo temperature scan with the model's ground state and spin waves (2 spins and 86 couplings per cell, supercells of some thousands of spins): 29 s on 16 vCPUs (AMD EPYC).", "Together these used 8.4 vCPU-hours."]}}